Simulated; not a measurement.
{"material": "amorphous Si₂₁S₅₈Se₂₁", "nominal_atomic_percent": {"S": 58.0, "Se": 21.0, "Si": 21.0}, "how_its_cells_were_made": "A learned potential (a NEP) cooled 6 melts of about 100 atoms (starting temperature 1200 K) at 0.7 K/ps, under 0.3 GPa, and another, PET-MAD, annealed them. VASP, in r²SCAN+rVV10 without spin, then relaxed each glass's atoms and volume at 0 K. The melts were cooled under a load, which was chosen to bring six trial glasses near their measured densities. So fast a quench leaves more disorder than a real glass has, and the composition may really crystallise or unmix.", "cells": 6, "density": {"method": "The volume that VASP's r²SCAN+rVV10 gave after the learned potential's quench.", "known_error": "It was about 4% under the measured density in 32 chalcogenide glasses and films.", "g_per_cm3": 2.38}, "thermal_conductivity": {"method": "Calculated by the harmonic theory of Allen and Feldman, in r²SCAN+rVV10 without spin, by our plane-wave PAW DFT code. That relaxed each cell's atoms again at its volume, to 0.003 eV/Å, and found its force constants by perturbation theory, at 300 eV and Γ. They were interpolated to 4×4×4 wavevectors, with the long-ranged forces of the Born charges. A mode's diffusivity sums its couplings to the others by the heat flux, and we gave that sum's delta function a Gaussian's standard deviation of 0.66 to 0.68 meV, which is four spacings of the lower half of the modes. The modes have Bose–Einstein statistics, and the structure is frozen at every temperature. Anharmonicity, the long free paths of sound waves, any electrons' heat and a film's interfaces are left out.", "known_error": "It usually reads low, and it failed its check on changes. For about 35 chalcogenide glasses and films at room temperature, it gave a median of about 0.75 of the measured value, and 0.6 to 1.15 for eight in ten. Most bulk selenides read about 0.7, as did Ge₂Sb₂Te₅, the best-measured film, while one laboratory's films and two Te-rich glasses mostly read high. It followed the changes among bulk Ge–Ga–Se glasses, but among like tellurides it did worse than assuming none. Other temperatures are unchecked, and many such glasses soften or crystallise below 600 K.", "numerical_tests": "In tests on about ten chalcogenide cells, another k-point moved the value at 300 K by up to 4%, and the recommended 500 eV by about 1% at most. Leaving out the Born charges' forces lowered it by 2 to 6%. VASP's force constants, with our own sum, gave 7% more in one cell. Twice the atoms moved GeSe₂'s by −1 ± 3%.", "cautions": ["Some of these results are doubtful; see the notes after them."], "at_300_k_w_per_m_k": 0.164, "its_standard_error_over_the_cells": 0.003, "by_cell_at_300_k_w_per_m_k": {"1": 0.154, "2": 0.166, "3": 0.173, "4": 0.159, "5": 0.172, "6": 0.159}, "thermal_diffusivity_at_300_k_mm2_per_s": 0.133, "by_temperature_w_per_m_k": {"100 K": 0.132, "150 K": 0.146, "200 K": 0.154, "250 K": 0.16, "300 K": 0.164, "400 K": 0.168, "500 K": 0.17, "600 K": 0.172}, "notes_on_the_results": {"cautions": ["In cells 1, 4 and 6, halving or doubling the Gaussian changes the value at 300 K by 11 to 14%."]}}, "minimum_thermal_conductivity": {"method": "Cahill and Pohl's formula, for comparison, with the speeds of sound from Voigt's averages of VASP's r²SCAN+rVV10 elastic constants. For those a learned potential proposed how the ions follow a strain.", "known_error": "It reads high. For about 35 chalcogenides, the value at 300 K was a median 1.3 times the measured one, and 1.1 to 2.1 for eight in ten. Such cells' Young's moduli average about 14% under the measured ones, so the speeds are probably a little low.", "longitudinal_and_transverse_speeds_km_per_s": [2.27, 1.22], "at_300_k_w_per_m_k": 0.27, "at_high_temperature_w_per_m_k": 0.28}, "thermodynamics": {"method": "Our harmonic sums over the same r²SCAN+rVV10 modes of our DFT code, at constant volume.", "known_error": "They weren't checked against measurements. They leave out anharmonicity, expansion, the glass transition and the configurational entropy.", "heat_capacity_j_per_g_k": {"100 K": 0.298, "150 K": 0.385, "200 K": 0.447, "250 K": 0.489, "300 K": 0.518, "400 K": 0.552, "500 K": 0.57, "600 K": 0.581}, "vibrational_entropy_at_300_k_j_per_k_and_mole_of_atoms": 31.2, "zero_point_energy_mev_per_atom": 47.0}, "vibrations": {"method": "Our sums over the same harmonic r²SCAN+rVV10 modes and Allen–Feldman diffusivities of our DFT code, with the cells pooled. A participation ratio is 1 where all atoms share a mode's energy equally.", "known_error": "They weren't checked against measurements. In four cells of various glasses, VASP's wavenumbers agreed within about 5 cm⁻¹ (root mean square). So small a cell describes the lowest band poorly, and overstates a localised mode's participation ratio.", "columns": ["per cent of the modes", "their mean diffusivity in mm²/s", "per cent of the conductivity at 300 K", "their mean participation ratio at Γ", "per cent of the infrared intensity at Γ, by the Born charges of every cell"], "by_wavenumber_per_cm": {"0 to 50": [12.3, 0.339, 36.7, 0.34, 0.1], "50 to 100": [13.7, 0.208, 24.9, 0.35, 0.2], "100 to 150": [12.5, 0.148, 15.9, 0.35, 0.6], "150 to 200": [11.2, 0.099, 9.2, 0.3, 1.1], "200 to 250": [7.8, 0.051, 3.2, 0.2, 1.2], "250 to 300": [4.3, 0.029, 1.0, 0.11, 0.8], "300 to 350": [5.2, 0.018, 0.7, 0.1, 2.5], "350 to 400": [6.5, 0.014, 0.6, 0.08, 3.8], "400 to 450": [7.5, 0.013, 0.6, 0.08, 9.9], "450 to 500": [6.1, 0.084, 3.0, 0.11, 44.6], "500 to 550": [5.2, 0.098, 2.7, 0.12, 21.3], "550 to 600": [5.9, 0.043, 1.2, 0.11, 11.8], "600 to 650": [1.9, 0.029, 0.2, 0.1, 2.1]}}, "dielectric_response": {"method": "Perturbation theory in r²SCAN+rVV10 by our DFT code, on one shifted k-point, with the ions' part from the harmonic modes at Γ. One soft mode can dominate that part in a cell, so these are medians over every cell.", "known_error": "These weren't checked against measurements, and defect levels in a quenched cell's gap can inflate them. In 99 chalcogenide cells the electronic constant was a median 6% above that of a method in VASP, and the static one 9%.", "electronic_dielectric_constant": 4.18, "static_dielectric_constant": 5.05, "mean_born_charges_e": {"S": -0.78, "Se": -0.16, "Si": 2.35}}, "run_times": ["r²SCAN+rVV10 relaxation, perturbation theory with a field and Allen–Feldman sums in our DFT code, 6 runs (100 atoms): 460 to 853 s each on 16 vCPUs (AMD EPYC)."]}